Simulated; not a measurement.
{"formula": "SrCuGaF6", "space_group": "C2", "property": "piezoelectric response", "method": {"name": "r²SCAN, from the Berry phases and stresses of strained cells, the Born charges and the vibrations at Γ, at 0 K", "program": "dft", "known_error": "In our tests of r²SCAN on three crystals like wurtzite, d₃₃ was 2 to 20% from the measured one, and a soft crystal's coefficients, or those whose electrons' and atoms' parts largely cancel, can be much further off."}, "notes": ["The coefficients are the independent ones of one domain, in Voigt's notation, with x along a and y in the plane of a and b. e is for a held strain, and d for a free crystal. Both change sign in the inverted crystal.", "The remaining notes are on the crystal's structure and ground state.", "r²SCAN puts Cu's and Ag's filled d levels too high, so such a compound's gap is typically 1 to 2 eV too narrow, and can close."], "caution": "Some of these results are doubtful; see the notes after them.", "values": {"largest_longitudinal_e_C_per_m2": null, "largest_longitudinal_d_pC_per_N": null, "largest_shear_d_pC_per_N": null, "size_of_hydrostatic_d_pC_per_N": null, "largest_longitudinal_g_mV_m_per_N": null, "largest_thickness_coupling_k2_percent": null, "largest_shear_thickness_coupling_k2_percent": null, "largest_clamped_film_e31f_C_per_m2": null, "largest_harvesting_figure_GPa": null, "e_C_per_m2": null, "d_pC_per_N": null}, "structure": {"cell": {"a": 5.4, "b": 9.529, "c": 5.029, "beta": 92.37}, "sites": [["Sr", "2a", 0, 0, 0], ["Cu", "2b", 0, 0.3343, 0.5], ["Ga", "2b", 0, 0.673, 0.5], ["F", "4c", 0.1687, 0.5364, 0.3066], ["F", "4c", 0.1676, 0.8202, 0.3128], ["F", "4c", 0.24, 0.1802, 0.2406]], "relaxed_in": "r²SCAN", "starting_structure": "a calculated one from the Alexandria database"}, "ground_state": {"method": "r²SCAN", "program": "dft", "energy_above_hull_meV_per_atom": 119, "magnetic_order": "none"}, "notes_on_the_results": {"notes": ["The numbers that follow are only as calculated, and are too unsure to count as results. A small error in the forces would change the coefficients e by more than a quarter, mostly through the vibration at 18 cm⁻¹. That vibration's kinetic energy is 51% F and 32% Cu.", "Piezoelectric stress coefficients, with x along a and y in the plane of a and b: e₁₄ = −0.40, e₁₆ = −0.33, e₂₁ = −0.01, e₂₂ = 0.17, e₂₃ = 0.09, e₂₅ = 0.34, e₃₄ = −0.47 and e₃₆ = −1.47 C/m². Strain coefficients, for a free crystal, as calculated but too unsure to count: d₁₄ = 3.4, d₁₆ = −45.1, d₂₁ = −0.4, d₂₂ = −1.0, d₂₃ = 3.2, d₂₅ = 12.5, d₃₄ = 101 and d₃₆ = −317 pC/N.", "Elastic constants, with the atoms free and no field: C₁₁ = 115, C₁₂ = 63.8, C₁₃ = 54.1, C₂₂ = 78.6, C₂₃ = 44.9, C₃₃ = 70.1, C₄₄ = 31.0, C₅₅ = 29.6, C₆₆ = 8.2, C₁₅ = −6.3, C₂₅ = 10.3, C₃₅ = −5.4 and C₄₆ = 11.3 GPa.", "The longitudinal e is largest in size along (x, y, z) = (0.56, 0.56, 0.61), at −0.85 C/m². Of that, −0.02 comes from the electrons with the atoms held, and −0.83 from the atoms' shifts, to which the vibration at 18 cm⁻¹ (51% F and 32% Cu, by kinetic energy) gives −0.91.", "The coupling k² of a plate's longitudinal thickness vibration is too unsure to count as a result, since a strain or a vibration is so soft that a small error in its stiffness would change it by more than a quarter. A shear thickness vibration's k² is too unsure to count as a result, since a small error in the forces would change it by more than a quarter.", "A clamped film's transverse coefficient e₃₁,f is too unsure to count as a result, since a small error in the forces would change it by more than a quarter.", "The strain coefficients d are too unsure to count one by one, since together they would change by more than a quarter with C₁₁, C₂₂, … C₆₆ each 1 GPa stiffer and the vibrations stiffer by their likely error. Most of that change comes from the vibrations, the lowest of which is at 18 cm⁻¹. So stiffened, the largest longitudinal d would be 15.5 pC/N, a plate's largest voltage coefficient g would be 165 mV m/N and the largest shear coefficient would be 55.7 pC/N. The hydrostatic coefficient, which is the polarisation that an equal pressure on all sides gives, is less sensitive, and is 1.8 pC/N in size. For a field along the polar axis, in whichever sense gives the larger result, the least of the three principal strain coefficients is −5.1 pC/N.", "Those oversensitive figures came out as follows: the longitudinal k² 3.5%, the shear k² 37.8%, e₃₁,f 1.98 C/m², e₃₁,f²/ε 19.4 GPa, the largest longitudinal d 75.8 pC/N, a plate's largest g 401.8 mV m/N and the largest shear coefficient 333.5 pC/N.", "The lowest vibration at Γ, at 18 cm⁻¹, is too near zero to tell whether the crystal would distort."]}, "run_times": {"this_property": ["r²SCAN DFPT Γ-point phonons, permittivity and Born charges with their ground state (9 atoms, 180 k-points, further k-points of its own for the field's response): 28 s on 16 vCPUs (AMD EPYC).", "r²SCAN single point with Berry-phase polarisation, 9 runs (9 atoms, 252 k-points): 28 to 50 s each on 4 vCPUs (Intel Xeon), summing to 5.3 min.", "Together these used 29 vCPU-minutes."]}}